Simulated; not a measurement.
{"formula": "NaPrTe2", "space_group": "Fd-3m", "property": "point defect", "of": {"defect": "Mg on Na's site"}, "method": {"name": "r²SCAN+rVV10 supercell at one k-point, searched from several starting structures in PBEsol, corrected for its size, and set against HSE06's band edges", "program": "VASP 6.6.1, with our DFT code for the band edges and the permittivity, and pydefect 0.10.1 for the correction"}, "notes": ["Charges from +1 to −1 were calculated, in a supercell of 64 atoms whose images lie 12.9 Å apart. There, at one mean-value k-point, away from Γ, VASP relaxed nine defect structures with PBEsol, and then, with r²SCAN+rVV10, the best at each charge that the defect held. A relaxation stops, often at its first step in the second functional, once it is predicted to gain under 4 meV more in the first or 8 meV in the second, and that gain is counted. One that runs out of steps may have up to 50 meV left. The size correction (after Kumagai and Oba) uses a static permittivity of 15.7.", "Only the nearest neighbours are listed, so longer bonds may be left out.", "The remaining notes are on the crystal's structure and ground state.", "Pr is calculated as trivalent, with its 4f electrons held in the core, so their moment and levels are left out. Its PAW file is pslibrary's, regenerated with an added f projector that was set by agreement with VASP.", "The gap in r²SCAN+rVV10 is typically 20 to 30% too narrow, by our tests.", "With spin–orbit coupling a gap in r²SCAN+rVV10 is usually too narrow, so it needn't be nearer the real one than the gap without.", "The ground state's values with spin–orbit coupling are our DFT code's without it, plus the changes that VASP finds in r²SCAN, since our DFT code can't add it with our PAW files that hold 4f electrons in the core."], "caution": "Some of these results are doubtful; see the notes after them.", "structure": {"origin_choice": 2, "cell": {"a": 12.869}, "sites": [["Na", "16c", 0, 0, 0], ["Pr", "16d", 0.5, 0.5, 0.5], ["Te", "32e", 0.2516, 0.2516, 0.2516]], "relaxed_in": "r²SCAN+rVV10", "starting_structure": "a measured one from the Crystallography Open Database"}, "values": {"host_band_gap_eV": 1.62, "stable_charges": [1, 0], "transition_levels": [{"charges": "+1/0", "above_valence_band_eV": 1.6, "below_conduction_band_eV": 0.02, "kind": "shallow donor"}], "formation_energy_with_fermi_level_at_valence_band_top_eV": {"+1": -1.03, "0": 0.57}, "formation_energy_with_fermi_level_in_mid_gap_eV": -0.22, "growth_for_these_energies": {"favours_the_defect": "most", "chemical_potentials_from_elements_at_0_K_eV": {"Mg": 0.0, "Na": -0.76}, "in_equilibrium_with": ["solid MgTe from the Materials Project", "solid Na₃Pr₅Te₈ from Alexandria"]}}, "ground_state": {"method": "r²SCAN+rVV10", "program": "our DFT code", "energy_above_hull_meV_per_atom": 0, "magnetic_order_without_4f_moments": "none"}, "notes_on_the_results": {"notes": ["Aligned by the mean electrostatic potential, HSE06's valence-band top lies 0.22 eV below r²SCAN+rVV10's, and its conduction-band bottom 0.11 eV above r²SCAN+rVV10's, whose gap is 1.29 eV with the supercell's settings. These values leave out spin–orbit coupling, which narrows the ground state's gap by 0.29 eV. The 4f electrons of Pr are held in the core, so any band edge, level or trapping that they would bring is left out. Unless it is said below, a deep level stays put while those edges move, so its depth changes by that edge's shift.", "The level (+1/0) is shallow: no deeper state of its electron was found by a search that began in PBEsol, and a hydrogen-like model with a calculated band mass of 0.42 free-electron masses binds it by roughly 0.023 eV.", "At a charge of +1, it has 6 Te at 3.11 to 3.14 Å, where Na had 6 Te at 3.24 Å.", "At a charge of −1 the extra electrons spread widely from each of the search's usual starting structures that settled in PBEsol, whose conduction band lies too low. So three distorted starting structures were relaxed again at a k-point where that band lies 0.38 eV higher. None gave a settled structure with those electrons localised in the gap. A DX centre isn't ruled out.", "With the Fermi level less than 1.03 eV above the valence-band top its energy is below zero, so it would form until it had pushed the Fermi level back.", "The remaining notes are on the crystal's structure and ground state.", "The ground state's band edges weren't searched for again with spin–orbit coupling, so its gap with that may be too wide."], "on_the_method": {"known_error": "Twenty donors' levels were 0.15 eV from measured ones on average, but the seven deeper than 0.1 eV were 0.4 off and the worst 1.4; formation energies were 0.5 eV off for Schottky and Frenkel pairs, nearly all in halides, and a like calculation of neutral oxygen vacancies was 0.8 eV off."}}, "run_times": {"this_property": ["Our DFT code, r²SCAN single point, 2 runs (16 atoms): 5 s (16 k-points) and 10 s (4×4×4 k-mesh) on 4 vCPUs.", "Our DFT code, r²SCAN single point with band energies, 3 runs (16 atoms): from 9 s (16 k-points, bands at 2 k-points) to 35 s (16 k-points, bands at 22 k-points) on 4 vCPUs (Intel Xeon), summing to 59 s.", "Our DFT code, HSE06 single point (16 atoms, 3×3×3 k-mesh): 66 s on 16 vCPUs (Intel Xeon).", "Our DFT code, r²SCAN DFPT Γ-point phonons, permittivity and Born charges with their ground state (16 atoms, 4×4×4 k-mesh, 6×6×6 k-mesh for the field's response in a reduced basis): 2.1 min on one H100 GPU.", "pydefect, finite-size charge corrections, 9 runs: 2 s each on 4 vCPUs (Intel Xeon), summing to 18 s.", "Its runs, timed or not, include those on the perfect crystal, and any on an element, but not those behind its hull of competing phases."]}}